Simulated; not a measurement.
{"material": "amorphous Al₇₇Ti₁₄Hf₉ oxide", "family": "optical oxide films and glasses", "design": {"base": "Al", "second": "Hf", "second_percent": 9, "third": "Ti", "third_percent": 14, "fourth": null, "fourth_percent": 0}, "nominal_atomic_percent": {"Al": 29.45, "Hf": 3.44, "O": 61.76, "Ti": 5.35}, "method": "One cell of this glass, which learned potentials quenched from the melt and DFT then relaxed. One cell's values scatter about the glass's. Springs kept the hot anions from pairing. So fast a quench leaves more disorder than a real glass has, and the composition may really crystallise or unmix. VASP then calculated the cells in r²SCAN+rVV10 at one k-point, without spin. A learned potential proposes how the ions follow a strain or a field, and directions in which it slides are pinned. That can leave one cell's modulus a fifth too high. The moduli are Voigt's averages, an upper bound. Neighbours are counted within 1.32 times the cation's usual distance to its three nearest anions, and their means are over the cations. The mean bond length averages each kind of bond's median. The formation energy is from the elements' crystals and molecules, with no correction. The electrons' responses are plain r²SCAN's. The spectrum is of independent electrons on a finer mesh, with the empty bands raised by HSE06's shift. Tauc's line is fitted where α is 30,000 to 200,000 per cm, and no gap is given where it ends well below the cells' lowest transitions. The index is at 633 nm, from ε∞ in a finite field, with that spectrum's dispersion.", "check_against_measurements": {"summary": "Against measurements on dense films and bulk glasses of oxides and oxynitrides, this method's mean error, and its root-mean-square error in a change, were: density 1% low and 5% (45 cases); Young's modulus 18% low and 21% (29 cases); index 1% high and 3% (34 cases); dielectric constant κ 3% low and 37% (76 cases); Tauc gap 13% low and 23% (31 cases, and 1 with no value). Over amorphous materials of all sorts, they were 1% high and 2% for 50 bond lengths, and 1% high and 13% for 53 coordination numbers. No formation energy or thermal conductivity was compared.", "properties": {"density": {"bar": "met", "least_change_taken_as_resolved": "12%"}, "Young's modulus": {"bar": "missed, with an error in a change of 21% (23% among films), against a bar of 11% and 64% for predicting no change", "least_change_taken_as_resolved": "26%"}, "refractive index": {"bar": "missed, with an error in a change of 4.1% among films, against a bar of 3.5% and 19% for predicting no change", "least_change_taken_as_resolved": "7%"}, "dielectric constant κ": {"bar": "missed, with an error in a change of 37% (45% among films), against a bar of 15% and 90% for predicting no change", "least_change_taken_as_resolved": "57%"}, "Tauc gap": {"bar": "missed, with an error in a change of 23%, against a bar of 9% and 39% for predicting no change", "least_change_taken_as_resolved": "26%"}, "mean bond length": {"bar": "missed, with an error in a change of 2.7% among films, against a bar of 2% and 22% for predicting no change", "least_change_taken_as_resolved": "4%"}, "mean coordination number": {"bar": "missed, with an error in a change of 13% (15% among films), against a bar of 10% and 69% for predicting no change", "least_change_taken_as_resolved": "17%"}}}, "atoms_in_the_cell": {"Al": 30, "Hf": 4, "O": 63, "Ti": 5}, "density_g_per_cm3": 4.256, "youngs_modulus_gpa": 183.291, "mean_coordination": 4.923, "mean_bond_length_angstrom": 1.871, "formation_energy_ev_per_atom": -3.323, "static_dielectric_constant": 13.064, "refractive_index": 1.862, "tauc_gap_ev": 4.35, "bulk_modulus_gpa": 151.701, "shear_modulus_gpa": 70.571, "electronic_dielectric_constant": 3.376, "hse06_gap_between_levels_at_gamma_ev": 4.393, "failures": [], "structure_from_the_learned_potential": {"cubic_cell_side_angstrom": 10.25, "positions_angstrom": {"Al": [[0.262, 4.289, 6.105], [6.597, 2.636, 4.507], [5.51, 5.747, 7.122], [5.729, 6.284, 1.411], [4.425, 4.965, 4.161], [2.971, 6.362, 0.146], [6.613, 8.483, 6.999], [4.435, 9.16, 4.822], [6.394, 1.289, 7.648], [6.918, 5.748, 4.305], [3.091, 3.683, 7.334], [4.022, 1.737, 3.316], [6.98, 8.818, 3.896], [9.334, 1.627, 0.577], [2.781, 6.665, 5.424], [7.757, 9.189, 0.609], [6.369, 1.847, 1.383], [1.502, 3.534, 9.851], [1.483, 9.015, 9.588], [1.839, 0.842, 1.862], [8.793, 9.509, 8.313], [9.783, 7.063, 10.152], [9.845, 2.48, 3.467], [0.986, 9.089, 6.421], [1.422, 1.862, 5.342], [1.599, 6.317, 7.983], [9.525, 7.095, 4.497], [4.18, 8.555, 8.292], [3.613, 0.865, 6.432], [8.477, 1.047, 5.404]], "Hf": [[8.481, 6.115, 7.459], [2.014, 7.465, 2.652], [3.674, 1.394, 9.831], [1.931, 4.038, 2.777]], "O": [[1.771, 7.472, 6.587], [10.187, 1.055, 4.579], [5.466, 6.083, 3.161], [6.325, 7.912, 0.981], [1.889, 0.322, 6.17], [10.177, 1.152, 2.072], [8.818, 0.267, 9.892], [2.623, 5.629, 4.007], [0.286, 6.803, 3.149], [6.825, 9.87, 8.07], [0.741, 3.559, 4.51], [8.488, 8.122, 9.633], [5.933, 4.198, 4.785], [9.25, 5.634, 0.625], [5.844, 1.963, 3.052], [4.618, 1.415, 7.889], [3.858, 3.563, 3.23], [8.339, 2.578, 4.371], [4.008, 9.349, 6.752], [0.455, 2.589, 6.747], [2.012, 5.188, 9.366], [0.438, 9.222, 8.16], [2.143, 1.787, 3.425], [2.738, 7.623, 8.934], [7.84, 7.308, 4.009], [5.369, 9.104, 3.128], [4.214, 0.657, 4.737], [1.864, 4.947, 6.797], [9.72, 5.893, 5.743], [5.44, 7.421, 7.862], [5.257, 2.6, 0.162], [4.623, 5.668, 0.104], [8.077, 10.116, 4.177], [6.715, 4.85, 0.917], [8.772, 9.019, 2.062], [7.976, 2.54, 1.247], [0.99, 7.814, 0.522], [10.219, 8.7, 4.971], [6.451, 0.144, 0.953], [10.198, 3.64, 2.145], [7.382, 2.495, 8.494], [6.047, 8.701, 5.395], [4.284, 9.664, 9.664], [9.097, 4.185, 7.327], [2.549, 2.689, 8.708], [4.296, 5.891, 5.802], [3.109, 8.074, 4.356], [6.72, 1.552, 5.92], [10.194, 6.514, 8.497], [10.139, 2.739, 9.648], [2.229, 2.752, 1.014], [3.657, 7.764, 1.286], [6.933, 6.078, 6.092], [3.805, 0.708, 1.733], [3.046, 2.57, 5.989], [1.425, 9.468, 2.641], [2.228, 5.635, 1.582], [4.606, 4.41, 7.952], [1.851, 0.321, 0.055], [8.093, 4.928, 3.287], [8.346, 8.145, 7.066], [8.959, 0.742, 7.11], [6.872, 5.347, 8.507]], "Ti": [[5.799, 4.338, 9.595], [8.512, 4.448, 1.671], [4.918, 9.185, 1.336], [9.884, 9.735, 3.287], [9.201, 2.465, 7.989]]}}, "structure_relaxed_by_dft": {"cubic_cell_side_angstrom": 10.263, "positions_angstrom": {"Al": [[0.262, 4.296, 6.112], [6.606, 2.634, 4.511], [5.517, 5.756, 7.133], [5.735, 6.288, 1.408], [4.432, 4.968, 4.17], [2.986, 6.356, 0.142], [6.617, 8.503, 7.022], [4.441, 9.177, 4.832], [6.4, 1.299, 7.662], [6.93, 5.756, 4.308], [3.092, 3.689, 7.35], [4.027, 1.738, 3.321], [6.977, 8.829, 3.914], [9.356, 1.631, 0.571], [2.793, 6.683, 5.424], [7.764, 9.198, 0.607], [6.381, 1.844, 1.382], [1.503, 3.539, 9.867], [1.482, 9.031, 9.611], [1.839, 0.848, 1.866], [8.807, 9.526, 8.323], [9.79, 7.074, 10.166], [9.858, 2.488, 3.468], [0.992, 9.098, 6.433], [1.429, 1.861, 5.336], [1.597, 6.324, 7.995], [9.537, 7.115, 4.512], [4.173, 8.562, 8.308], [3.617, 0.869, 6.443], [8.492, 1.045, 5.405]], "Hf": [[8.495, 6.126, 7.462], [2.016, 7.483, 2.647], [3.677, 1.404, 9.846], [1.936, 4.048, 2.783]], "O": [[1.779, 7.478, 6.596], [10.201, 1.057, 4.576], [5.476, 6.085, 3.162], [6.332, 7.922, 0.983], [1.893, 0.32, 6.173], [10.193, 1.157, 2.073], [8.835, 0.269, 9.902], [2.628, 5.638, 4.011], [0.29, 6.833, 3.167], [6.84, 9.895, 8.085], [0.74, 3.567, 4.513], [8.498, 8.136, 9.642], [5.948, 4.201, 4.783], [9.253, 5.648, 0.63], [5.852, 1.968, 3.051], [4.622, 1.421, 7.898], [3.859, 3.563, 3.247], [8.346, 2.571, 4.36], [4.009, 9.364, 6.766], [0.447, 2.584, 6.743], [2.015, 5.191, 9.378], [0.445, 9.235, 8.173], [2.144, 1.79, 3.435], [2.734, 7.625, 8.955], [7.849, 7.323, 4.022], [5.373, 9.119, 3.14], [4.227, 0.665, 4.748], [1.857, 4.943, 6.82], [9.728, 5.9, 5.749], [5.439, 7.432, 7.872], [5.271, 2.589, 0.165], [4.638, 5.673, 0.097], [8.088, 10.122, 4.18], [6.72, 4.85, 0.917], [8.8, 9.038, 2.054], [7.991, 2.532, 1.242], [0.979, 7.833, 0.532], [10.233, 8.717, 4.992], [6.458, 0.138, 0.953], [10.212, 3.645, 2.142], [7.39, 2.511, 8.504], [6.052, 8.712, 5.413], [4.279, 9.677, 9.679], [9.111, 4.187, 7.338], [2.55, 2.694, 8.723], [4.299, 5.893, 5.811], [3.119, 8.089, 4.355], [6.738, 1.558, 5.931], [10.206, 6.522, 8.512], [10.153, 2.746, 9.656], [2.235, 2.752, 1.018], [3.664, 7.77, 1.284], [6.943, 6.077, 6.099], [3.811, 0.709, 1.743], [3.041, 2.572, 6.006], [1.429, 9.488, 2.65], [2.227, 5.644, 1.578], [4.616, 4.416, 7.966], [1.853, 0.323, 0.067], [8.103, 4.938, 3.284], [8.352, 8.157, 7.079], [8.977, 0.741, 7.115], [6.884, 5.355, 8.521]], "Ti": [[5.826, 4.331, 9.596], [8.52, 4.447, 1.669], [4.922, 9.199, 1.337], [9.897, 9.752, 3.288], [9.221, 2.467, 7.987]]}}, "run_times": ["melt and quench on the learned potential PET-MAD-S 1.6, 6 runs (102 atoms): 3,788 to 5,838 s each on 4 vCPUs (AMD EPYC, Intel Xeon).", "r²SCAN+rVV10 relaxation in VASP, 6 runs (102 atoms): 234 to 709 s each on 16 vCPUs (AMD EPYC, Intel Xeon).", "r²SCAN response to a field in VASP, 4 runs (102 atoms): 608 to 1,109 s each on 16 vCPUs (AMD EPYC, Intel Xeon).", "r²SCAN+rVV10 force constants in VASP, 4 runs (102 atoms): 480 to 879 s each on 16 vCPUs (AMD EPYC, Intel Xeon).", "r²SCAN+rVV10 elastic constants in VASP, 6 runs (102 atoms): 699 to 1,951 s each on 16 vCPUs (AMD EPYC, Intel Xeon).", "HSE06 levels in VASP, 4 runs (102 atoms): 92 to 131 s each on 16 vCPUs (Intel Xeon).", "r²SCAN optical spectrum in VASP, 4 runs (102 atoms): 358 to 566 s each on 16 vCPUs (AMD EPYC, Intel Xeon)."]}